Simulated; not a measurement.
{"formula": "LaB6", "space_group": "Pm-3m", "property": "pair of antisites", "of": {"defect": "B and La on each other's sites", "ends_as": "another defect, in which an exchanged atom lies far from the site that it was given", "charge": 0}, "method": {"name": "r²SCAN supercell, relaxed in a fixed cell", "program": "dft", "known_error": "It wasn't checked against measurement; in our tests larger cells changed it by up to 0.52 eV, and may change it by more where the two atoms aren't neighbours or leave their sites."}, "notes": ["Two nearby atoms of unlike elements, from among B and La, were exchanged in a supercell of 63 atoms that repeats every 9.3 Å, and all atoms were relaxed in the fixed cell."], "caution": "Some of these results are doubtful; see the notes after them.", "values": {"energy_to_exchange_two_nearby_atoms_eV": 13.92}, "structure": {"cell": {"a": 4.153}, "sites": [["La", "1a", 0, 0, 0], ["B", "6f", 0.2, 0.5, 0.5]], "relaxed_in": "r²SCAN", "starting_structure": "a measured one from the Crystallography Open Database"}, "ground_state": {"method": "r²SCAN", "program": "dft", "energy_above_hull_meV_per_atom": 0, "magnetic_order": "none"}, "notes_on_the_results": {"notes": ["The cheapest pair that stays exchanged is B–La (4.43 Å), whose exchange takes 13.92 eV.", "The exchanged La ends 0.9 Å and the exchanged B ends 1.4 Å from the site that it was given, so the energy is that of what the swap turns into, and not of a plain pair of antisites. The distances that shorten by 0.4 Å or more, to under 3.6 Å, are 1 B–La from 3.16 to 2.62 Å, 1 B–La from 3.05 to 2.65 Å, 1 B–La from 3.16 to 2.76 Å, 2 B–B from 3.05 to 1.66 Å, 1 B–La from 4.15 to 3.01 Å, 1 B–B from 3.16 to 1.78 Å and 24 more, which may include new bonds. In all, 4 B and 1 La move by 0.9 to 1.4 Å.", "The defect shifts the Fermi level of so small a cell, so the energy can lie 0.5 eV above a lone defect's.", "A learned potential (PET-OMat) gave DFT its first guess, and found no other low minimum by pushing the atoms around this pair, leaving aside any in which it goes back. B–La (3.05 Å) doesn't count, since on relaxing one of the two atoms goes back to its own site."]}, "run_times": {"this_property": ["The learned potential PET-OMat, relaxations of a supercell with an antisite pair, 2 runs (63 atoms, 1 defect position): 41 to 80 s each on 16 vCPUs (AMD EPYC).", "r²SCAN relaxation in a fixed cell, 3 runs (63 atoms, 3×3×3 k-mesh): from 16 s (5 steps) to 2.9 min (26 steps) on 16 vCPUs, summing to 4.5 min.", "r²SCAN single point, 2 runs (7 atoms): 10 s (2,916 k-points) and 14 s (243 k-points) on 4 vCPUs (Intel Xeon).", "r²SCAN single point (63 atoms, 324 k-points): 4.4 min on 16 vCPUs (Intel Xeon).", "Together these used 2.9 vCPU-hours.", "Its runs, timed or not, include those on the perfect crystal."]}}